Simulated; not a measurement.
{"series": "F on O in anatase TiO₂", "what_changes": "the dopant's concentration, and with it the shape of its ordered array", "about": "These values are gathered from the members' own records, and the series may have further members that aren't given here. A pair of members is compared in the methods that have both. The methods disagree on it if two put it in opposite orders, each by more than any stated margin, and it's otherwise too close to tell if one is within that margin. Signs are counted likewise. A percentage is null where the mean size is within the margin. Agreement between methods doesn't show that they're right.", "quantities": [{"quantity": "free electrons for each dopant, with holes negative", "methods_and_checks": ["Plane-wave PAW calculations in VASP 6.6.1 (our patched build) of ordered supercells with the undoped lattice, on r²SCAN's structures (with rVV10 in a layered host), with no spin–orbit coupling. Our own script unfolds their bands onto the host's."], "members": [{"member": "0.781% of the O sites (4.6×10²⁰ cm⁻³)", "r²SCAN": 1.0, "TASK": 1.0, "LAK": 1.0}, {"member": "1.56% of the O sites (9.1×10²⁰ cm⁻³)", "r²SCAN": 1.0, "TASK": 1.0, "LAK": 1.0}, {"member": "3.12% of the O sites (1.8×10²¹ cm⁻³)", "HSE06": 1.0, "r²SCAN": 1.0, "TASK": 1.0, "LAK": 1.0}], "agreement": {"margin": 0.15, "all methods": {"on_each_member's_sign": {"agree": 3, "disagree": 0}, "on_each_pair's_order": {"agree": 0, "disagree": 0, "too_close_to_tell": 3}}, "TASK against r²SCAN": {"on_each_member's_sign": {"agree": 3, "disagree": 0}, "on_each_pair's_order": {"agree": 0, "disagree": 0, "too_close_to_tell": 3}, "mean_difference": 0.0, "mean_absolute_difference_as_percent_of_the_mean_size": 0.0, "mean_absolute_difference_in_changes_between_members_as_percent_of_their_mean_size": null}, "LAK against r²SCAN": {"on_each_member's_sign": {"agree": 3, "disagree": 0}, "on_each_pair's_order": {"agree": 0, "disagree": 0, "too_close_to_tell": 3}, "mean_difference": 0.0, "mean_absolute_difference_as_percent_of_the_mean_size": 0.0, "mean_absolute_difference_in_changes_between_members_as_percent_of_their_mean_size": null}}}, {"quantity": "the change in the gap between the host's band edges, at the undoped lattice, in eV", "methods_and_checks": ["Plane-wave PAW calculations in VASP 6.6.1 (our patched build) of ordered supercells with the undoped lattice, on r²SCAN's structures (with rVV10 in a layered host), with no spin–orbit coupling. Our own script unfolds their bands onto the host's. None of these functionals has the carriers' dynamical screening, which narrows a real doped crystal's gap, and only the hybrid has part of their exchange. The gap's narrowing by carriers missed our check: for Si in β-Ga₂O₃ and Zn in GaAs, HSE06 gave only about 12% of that inferred from measurements, and the meta-GGAs about 5%. For 11 isovalent dopants in tetrahedral hosts and In₂O₃, HSE06's change of gap, with the lattice free, always had the measured sign, and a median error of 0.02 eV, or 18% (15 to 34% in the meta-GGAs). It missed our check on the differences between one host's dopants. The array's shape matters. For 147 dopants in two shapes of cell, scaled to one concentration, r²SCAN's change of gap differed by a median of 0.012 eV (28% of it), and for one in ten by over 0.04 eV, or more than its own size. The edges are the host's own, at 0.86 of the way from Γ to X and at Γ, and each is the mean of any states that the dopant splits, at one k-point of the cell. Its own states, a split-off one or another valley may lie further into the gap."], "members": [{"member": "0.781% of the O sites (4.6×10²⁰ cm⁻³)", "r²SCAN": 0.039, "TASK": 0.047, "LAK": 0.038}, {"member": "1.56% of the O sites (9.1×10²⁰ cm⁻³)", "r²SCAN": 0.075, "TASK": 0.089, "LAK": 0.071}, {"member": "3.12% of the O sites (1.8×10²¹ cm⁻³)", "HSE06": -0.005, "r²SCAN": 0.137, "TASK": 0.165, "LAK": 0.134}], "agreement": {"margin": 0.01, "all methods": {"on_each_member's_sign": {"agree": 2, "disagree": 0, "too_close_to_tell": 1}, "on_each_pair's_order": {"agree": 3, "disagree": 0}}, "TASK against r²SCAN": {"on_each_member's_sign": {"agree": 3, "disagree": 0}, "on_each_pair's_order": {"agree": 3, "disagree": 0}, "mean_difference": 0.0167, "mean_absolute_difference_as_percent_of_the_mean_size": 19.9, "mean_absolute_difference_in_changes_between_members_as_percent_of_their_mean_size": 20.4}, "LAK against r²SCAN": {"on_each_member's_sign": {"agree": 3, "disagree": 0}, "on_each_pair's_order": {"agree": 3, "disagree": 0}, "mean_difference": -0.00267, "mean_absolute_difference_as_percent_of_the_mean_size": 3.2, "mean_absolute_difference_in_changes_between_members_as_percent_of_their_mean_size": 3.1}}}, {"quantity": "the change in the gap once the lattice is free, in eV", "methods_and_checks": ["Plane-wave PAW calculations in VASP 6.6.1 (our patched build) of ordered supercells with the undoped lattice, on r²SCAN's structures (with rVV10 in a layered host), with no spin–orbit coupling. Our own script unfolds their bands onto the host's. None of these functionals has the carriers' dynamical screening, which narrows a real doped crystal's gap, and only the hybrid has part of their exchange. The gap's narrowing by carriers missed our check: for Si in β-Ga₂O₃ and Zn in GaAs, HSE06 gave only about 12% of that inferred from measurements, and the meta-GGAs about 5%. For 11 isovalent dopants in tetrahedral hosts and In₂O₃, HSE06's change of gap, with the lattice free, always had the measured sign, and a median error of 0.02 eV, or 18% (15 to 34% in the meta-GGAs). It missed our check on the differences between one host's dopants. The array's shape matters. For 147 dopants in two shapes of cell, scaled to one concentration, r²SCAN's change of gap differed by a median of 0.012 eV (28% of it), and for one in ten by over 0.04 eV, or more than its own size. The edges are the host's own, at 0.86 of the way from Γ to X and at Γ, and each is the mean of any states that the dopant splits, at one k-point of the cell. Its own states, a split-off one or another valley may lie further into the gap. To that is added the undoped host's change of gap, in r²SCAN, under the strain that would free the doped cell."], "members": [{"member": "0.781% of the O sites (4.6×10²⁰ cm⁻³)", "r²SCAN": 0.027, "TASK": 0.034, "LAK": 0.026}, {"member": "1.56% of the O sites (9.1×10²⁰ cm⁻³)", "r²SCAN": 0.051, "TASK": 0.066, "LAK": 0.047}, {"member": "3.12% of the O sites (1.8×10²¹ cm⁻³)", "HSE06": -0.048, "r²SCAN": 0.094, "TASK": 0.121, "LAK": 0.09}], "agreement": {"margin": 0.01, "all methods": {"on_each_member's_sign": {"agree": 2, "disagree": 1}, "on_each_pair's_order": {"agree": 3, "disagree": 0}}, "TASK against r²SCAN": {"on_each_member's_sign": {"agree": 3, "disagree": 0}, "on_each_pair's_order": {"agree": 3, "disagree": 0}, "mean_difference": 0.0163, "mean_absolute_difference_as_percent_of_the_mean_size": 28.5, "mean_absolute_difference_in_changes_between_members_as_percent_of_their_mean_size": 29.9}, "LAK against r²SCAN": {"on_each_member's_sign": {"agree": 3, "disagree": 0}, "on_each_pair's_order": {"agree": 3, "disagree": 0}, "mean_difference": -0.003, "mean_absolute_difference_as_percent_of_the_mean_size": 5.2, "mean_absolute_difference_in_changes_between_members_as_percent_of_their_mean_size": 4.5}}}, {"quantity": "the Fermi level's depth into the conduction band, in eV", "methods_and_checks": ["Plane-wave PAW calculations in VASP 6.6.1 (our patched build) of ordered supercells with the undoped lattice, on r²SCAN's structures (with rVV10 in a layered host), with no spin–orbit coupling. Our own script unfolds their bands onto the host's. The rise of the absorption edge, or of the Fermi level over the valence edge, missed our check: for 10 donors in oxides and GaN, HSE06's was always above the measured one, by a median of 0.24 eV, or 82%, and the meta-GGAs' by 0.23 to 0.29 eV. It had the right order in 39 of the 41 pairs of one lab's samples that differ by over 0.05 eV. Between two shapes of cell, for 120 donors and acceptors in r²SCAN, the dopant's effect on the Fermi level differed by a median of 0.006 eV (2% of its depth), and for one in ten by over 0.04 eV (9%). Its effect on the mass differed by under 4% of the mass for nine in ten."], "members": [{"member": "0.781% of the O sites (4.6×10²⁰ cm⁻³)", "r²SCAN": 0.208, "TASK": 0.197, "LAK": 0.201}, {"member": "1.56% of the O sites (9.1×10²⁰ cm⁻³)", "r²SCAN": 0.31, "TASK": 0.296, "LAK": 0.301}, {"member": "3.12% of the O sites (1.8×10²¹ cm⁻³)", "HSE06": 0.531, "r²SCAN": 0.438, "TASK": 0.422, "LAK": 0.426}], "agreement": {"margin": 0.03, "all methods": {"on_each_member's_sign": {"agree": 3, "disagree": 0}, "on_each_pair's_order": {"agree": 3, "disagree": 0}}, "TASK against r²SCAN": {"on_each_member's_sign": {"agree": 3, "disagree": 0}, "on_each_pair's_order": {"agree": 3, "disagree": 0}, "mean_difference": -0.0137, "mean_absolute_difference_as_percent_of_the_mean_size": 4.3, "mean_absolute_difference_in_changes_between_members_as_percent_of_their_mean_size": 2.2}, "LAK against r²SCAN": {"on_each_member's_sign": {"agree": 3, "disagree": 0}, "on_each_pair's_order": {"agree": 3, "disagree": 0}, "mean_difference": -0.00933, "mean_absolute_difference_as_percent_of_the_mean_size": 2.9, "mean_absolute_difference_in_changes_between_members_as_percent_of_their_mean_size": 2.2}}}, {"quantity": "the electrons' optical mass, in free electron masses", "methods_and_checks": ["Plane-wave PAW calculations in VASP 6.6.1 (our patched build) of ordered supercells with the undoped lattice, on r²SCAN's structures (with rVV10 in a layered host), with no spin–orbit coupling. Our own script unfolds their bands onto the host's. The masses missed our check against measured plasma energies: for 10 pairs of host and dopant, HSE06's median error was 32%, and the meta-GGAs' 19 to 34%. In HSE06, Mo in In₂O₃ got no mass, and counts as a miss. P in Ge was within 1%, Sn in In₂O₃ about 10% too light, C in GaAs 45% too heavy, and Nb in SrTiO₃ 65% too light. Two labs' masses for Al in ZnO themselves differ by a factor of 1.8. Between two shapes of cell, for 120 donors and acceptors in r²SCAN, the dopant's effect on the Fermi level differed by a median of 0.006 eV (2% of its depth), and for one in ten by over 0.04 eV (9%). Its effect on the mass differed by under 4% of the mass for nine in ten."], "members": [{"member": "0.781% of the O sites (4.6×10²⁰ cm⁻³)", "r²SCAN": 0.789, "TASK": 0.83, "LAK": 0.82}, {"member": "1.56% of the O sites (9.1×10²⁰ cm⁻³)", "r²SCAN": 0.899, "TASK": 0.931, "LAK": 0.926}, {"member": "3.12% of the O sites (1.8×10²¹ cm⁻³)", "HSE06": 0.986, "r²SCAN": 1.16, "TASK": 1.18, "LAK": 1.19}], "agreement": {"margin": 0.08, "all methods": {"on_each_member's_sign": {"agree": 3, "disagree": 0}, "on_each_pair's_order": {"agree": 3, "disagree": 0}}, "TASK against r²SCAN": {"on_each_member's_sign": {"agree": 3, "disagree": 0}, "on_each_pair's_order": {"agree": 3, "disagree": 0}, "mean_difference": 0.031, "mean_absolute_difference_as_percent_of_the_mean_size": 3.3, "mean_absolute_difference_in_changes_between_members_as_percent_of_their_mean_size": 5.7}, "LAK against r²SCAN": {"on_each_member's_sign": {"agree": 3, "disagree": 0}, "on_each_pair's_order": {"agree": 3, "disagree": 0}, "mean_difference": 0.0293, "mean_absolute_difference_as_percent_of_the_mean_size": 3.1, "mean_absolute_difference_in_changes_between_members_as_percent_of_their_mean_size": 1.1}}}, {"quantity": "the electrons' optical mass over that of the undoped host's rigid bands with as many, less one, in %", "methods_and_checks": ["Plane-wave PAW calculations in VASP 6.6.1 (our patched build) of ordered supercells with the undoped lattice, on r²SCAN's structures (with rVV10 in a layered host), with no spin–orbit coupling. Our own script unfolds their bands onto the host's. Between two shapes of cell, for 120 donors and acceptors in r²SCAN, the dopant's effect on the Fermi level differed by a median of 0.006 eV (2% of its depth), and for one in ten by over 0.04 eV (9%). Its effect on the mass differed by under 4% of the mass for nine in ten."], "members": [{"member": "0.781% of the O sites (4.6×10²⁰ cm⁻³)", "r²SCAN": 3.0, "TASK": 2.0, "LAK": 3.0}, {"member": "1.56% of the O sites (9.1×10²⁰ cm⁻³)", "r²SCAN": 3.0, "TASK": 2.0, "LAK": 3.0}, {"member": "3.12% of the O sites (1.8×10²¹ cm⁻³)", "HSE06": -3.0, "r²SCAN": 5.0, "TASK": 5.0, "LAK": 5.0}], "agreement": {"margin": 8.0, "all methods": {"on_each_member's_sign": {"agree": 0, "disagree": 0, "too_close_to_tell": 3}, "on_each_pair's_order": {"agree": 0, "disagree": 0, "too_close_to_tell": 3}}, "TASK against r²SCAN": {"on_each_member's_sign": {"agree": 0, "disagree": 0, "too_close_to_tell": 3}, "on_each_pair's_order": {"agree": 0, "disagree": 0, "too_close_to_tell": 3}, "mean_difference": -0.667, "mean_absolute_difference_as_percent_of_the_mean_size": null, "mean_absolute_difference_in_changes_between_members_as_percent_of_their_mean_size": null}, "LAK against r²SCAN": {"on_each_member's_sign": {"agree": 0, "disagree": 0, "too_close_to_tell": 3}, "on_each_pair's_order": {"agree": 0, "disagree": 0, "too_close_to_tell": 3}, "mean_difference": 0.0, "mean_absolute_difference_as_percent_of_the_mean_size": null, "mean_absolute_difference_in_changes_between_members_as_percent_of_their_mean_size": null}}}, {"quantity": "the lattice's mean linear strain over the dopants' density, in Å³", "methods_and_checks": ["r²SCAN in VASP 6.6.1 (our patched build): the stress of an ordered supercell, relaxed at the undoped lattice, over the host's stiffness. Against measured lattices, for 17 dopants in Si, Ge, diamond, GaAs, GaSb and two oxides, the median error in the strain over the dopants' density was 0.25 Å³, or 9%, with every sign right, which passed our check. In those oxides, Nb's in SrTiO₃ was 1% too large, and Sn's in In₂O₃ 37% too small. It has no layered host."], "members": [{"member": "0.781% of the O sites (4.6×10²⁰ cm⁻³)", "r²SCAN": 0.56}, {"member": "1.56% of the O sites (9.1×10²⁰ cm⁻³)", "r²SCAN": 0.58}, {"member": "3.12% of the O sites (1.8×10²¹ cm⁻³)", "r²SCAN": 0.6}]}]}